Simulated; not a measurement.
{"formula": "Ba3ZrTa4O15", "space_group": "P4/mbm", "property": "Bader charges", "method": {"name": "r²SCAN, with Bader's analysis of the density", "program": "our DFT code", "known_error": "In our tests on over 100 crystals, our DFT code's and VASP's mean charges of an element differed by 0.01 e in the median, and by about 0.3 e at most, in perchlorates, where our DFT code's match a calculation with all the electrons."}, "notes": ["Sites are numbered by element in the order of the structure's list, and are given only where an element's atoms differ by 0.05 e or more.", "A Bader charge is not an oxidation state: in a salt it's usually smaller, and in an alloy it also counts how the atoms share the space.", "Our own script averages the atoms' charges, and gives any maximum of the density on a bond between two like atoms of a non-metal or metalloid to those atoms.", "The values leave out spin–orbit coupling.", "The remaining notes are on the crystal's structure and ground state.", "The gap in r²SCAN is typically 20 to 30% too narrow, by our tests."], "values": {"mean_charges_e": {"Ba": 1.63, "Zr": 2.7, "Ta": 3.04, "O": -1.32}, "charges_of_unlike_sites_e": {"Ba1": 1.57, "Ba2": 1.66}, "mean_basin_volumes_Å3": {"Ba": 22.5, "Zr": 9.7, "Ta": 9.1, "O": 14.0}}, "structure": {"cell": {"a": 12.717, "c": 3.997}, "sites": [["Ba", "2a", 0, 0, 0], ["Ba", "4g", 0.1702, 0.6702, 0], ["Zr", "2c", 0, 0.5, 0.5], ["Ta", "8j", 0.0747, 0.2135, 0.5], ["O", "2d", 0, 0.5, 0], ["O", "4h", 0.2832, 0.7832, 0.5], ["O", "8i", 0.0822, 0.2044, 0], ["O", "8j", 0.0105, 0.6646, 0.5], ["O", "8j", 0.0659, 0.8617, 0.5]], "relaxed_in": "r²SCAN", "starting_structure": "a calculated one from the Materials Project"}, "ground_state": {"method": "r²SCAN", "program": "our DFT code", "energy_above_hull_meV_per_atom": 21, "magnetic_order": "none"}, "notes_on_the_results": {"notes": ["The remaining notes are on the crystal's structure and ground state.", "The crystal's relaxation began in space group P4bm with 46 atoms in the primitive cell, and ended within 0.03 Å of the higher symmetry of space group P4/mbm."]}, "run_times": {"this_property": ["Our DFT code, r²SCAN single point with Bader charges (46 atoms, 90 k-points): 74 s on 16 vCPUs (Intel Xeon)."]}}